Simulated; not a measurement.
{"formula": "Rh2Ga9", "space_group": "P2_1/c", "property": "plasma frequency and Fermi velocity", "method": {"name": "r²SCAN", "program": "The DFT code and BoltzTraP2 26.3.1", "known_error": "In our tests on 28 metals, its plasma frequencies missed the measured ones by 13% in the median and were mostly too high, most of all in the magnets Fe and FeSn, at 1.7 and 2.6 times the measured."}, "notes": ["BoltzTraP2 interpolated the bands from 3272 irreducible k-points. The sums over the Fermi surface are at 300 K, without spin–orbit coupling. The plasma frequency is Drude's, unscreened. All electrons are taken to have one mean free path λ, which isn't calculated. Correlations that make electrons heavier are left out."], "structure": {"cell": {"a": 6.405, "b": 6.397, "c": 8.773, "beta": 92.89}, "sites": [["Rh", "4e", 0.2606, 0.1306, 0.8311], ["Ga", "2a", 0, 0, 0], ["Ga", "4e", 0.0999, 0.7066, 0.2193], ["Ga", "4e", 0.2175, 0.1065, 0.5426], ["Ga", "4e", 0.3914, 0.6922, 0.4963], ["Ga", "4e", 0.396, 0.0024, 0.2744]], "relaxed_in": "r²SCAN", "starting_structure": "a calculated one from the Materials Project"}, "values": {"plasma_frequency_eV": 3.31, "rms_fermi_velocity_1e5_m_per_s": 5.5, "resistivity_times_mean_free_path_1e-16_ohm_m2": 26.8, "lowest_plasma_frequency_eV": 2.6, "highest_plasma_frequency_eV": 3.9, "resistivity_times_mean_free_path_along_best_axis_1e-16_ohm_m2": 20.8, "resistivity_times_mean_free_path_along_worst_axis_1e-16_ohm_m2": 39.5}, "ground_state": {"method": "r²SCAN", "program": "dft", "energy_above_hull_meV_per_atom": 8, "magnetic_order": "none"}, "notes_on_the_results": {"notes": ["The plasma frequency is 3.90 eV at 22° from the normal to the bc plane, 3.32 at 13° from [10−1] and 2.60 along b, with a root mean square of 3.31. On their own k-mesh, these sums have 0.23 states per eV and atom at the Fermi level.", "The resistivity times λ is 20.8 × 10⁻¹⁶ Ω m² at 22° from the normal to the bc plane, 26.0 at 13° from [10−1] and 39.5 along b, with a harmonic mean of 26.8."]}, "run_times": {"this_property": ["r²SCAN single point with band energies, 12 runs (22 atoms, 120 k-points): from 25 s (bands at 63 k-points) to 3.0 min (bands at 1,091 k-points) on 16 vCPUs (AMD EPYC), summing to 16 min.", "BoltzTraP2, band interpolation and Boltzmann transport, 4 runs (22 atoms, 8 bands): from 5 s (63 irreducible k-points) to 11 s (1,216 irreducible k-points) on 4 vCPUs (AMD EPYC), summing to 28 s.", "BoltzTraP2, band interpolation and Boltzmann transport (22 atoms, 8 bands, 3,272 irreducible k-points): 26 s on 32 vCPUs (AMD EPYC).", "Together these used 4.5 vCPU-hours."]}}